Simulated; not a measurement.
{"formula": "La2AgAlS5", "space_group": "Cmc2_1", "property": "refractive index and optical absorption", "method": {"name": "r²SCAN by independent particles, moved to HSE06's gap, without excitons, local fields, phonons or spin–orbit coupling", "program": "dft", "known_error": "In our tests on 54 crystals with direct gaps over 1.2 eV, it missed the refractive index measured below the gap by 3% on average, while Abbe numbers were about a quarter too high, and absorption near the edge was often only half the measured."}, "notes": ["r²SCAN misplaces the f levels of La, so the transitions from or to them are unreliable.", "The onsets share the error of HSE06's gap. In our tests on 80 compounds of Cu or Ag, HSE06 missed the measured gap by 0.35 eV on average, and was usually too narrow.", "Coordinates of k are in the reciprocal axes of the conventional cell.", "The remaining notes are on the crystal's structure and ground state.", "r²SCAN puts Cu's and Ag's filled d levels too high, so such a compound's gap is typically 0.6 to 1.1 eV too narrow, and can close."], "values": {"refractive_index_at_long_wavelengths": 2.59, "electronic_permittivity": 6.7, "refractive_index_at_589_nm": 2.81, "refractive_index_at_589_nm_by_polarisation": {"along a": 2.8, "along b": 2.84, "along c": 2.8}, "birefringence_at_long_wavelengths": 0.033, "birefringence_at_589_nm": 0.043, "abbe_number": null, "onset_of_direct_absorption_at_1_per_μm_eV": 2.28, "onset_above_band_gap_eV": 0.1, "onset_of_direct_absorption_at_10_per_μm_eV": 3.44, "direct_absorption_at_589_nm_per_μm": 0, "efficiency_of_an_ideal_solar_cell_0.5_μm_thick_by_direct_absorption_percent": 15.9}, "structure": {"cell": {"a": 3.964, "b": 17.473, "c": 11.483}, "sites": [["Ag", "4a", 0, 0.2247, 0], ["La", "4a", 0, 0.1217, 0.3403], ["La", "4a", 0, 0.1279, 0.7221], ["Al", "4a", 0, 0.4332, 0.5742], ["S", "4a", 0, 0.0417, 0.9756], ["S", "4a", 0, 0.293, 0.3481], ["S", "4a", 0, 0.3189, 0.6644], ["S", "4a", 0, 0.3673, 0.0259], ["S", "4a", 0, 0.4975, 0.7458]], "relaxed_in": "r²SCAN", "starting_structure": "a calculated one from the Alexandria database"}, "ground_state": {"method": "r²SCAN", "program": "dft", "energy_above_hull_meV_per_atom": 48, "magnetic_order": "none"}, "notes_on_the_results": {"notes": ["Every transition is moved up by 0.53 eV, which makes the least direct gap 2.26 eV, as in HSE06. The band gap in HSE06 is 2.19 eV, and without phonons nothing is absorbed between the two.", "The transition across r²SCAN's least direct gap, at a point near k = (0, 1, 0.22), is weak: its Kane energy 2|p|²/m is 0.11 eV, as a mean over polarisations (0.00 along a, 0.32 along b and 0.00 along c). The first transition at that point whose mean Kane energy is 1 eV or more lies 1.86 eV higher.", "Some polarisation reaches 1 per μm at 2.26 eV, and at 2.42 eV all of them do, a spread of 0.16 eV. By axis, it is first reached at 2.42 eV along a, 2.26 eV along b and 2.31 eV along c.", "Up to 9 eV, the mean ε₂, smoothed, has peaks of 1.0 at 2.6 eV, 5.7 at 3.9 eV and 9.7 at 6.5 eV.", "The mean index rises by 0.1474 from 656 to 486 nm, for an Abbe number of 12.3, which doesn't count, since the crystal absorbs at or near those wavelengths.", "Sunlight (AM1.5G) offers 10.9 mA/cm² above the band gap of 2.19 eV, of which a film 500 nm thick on a mirror, with no reflection at its front, absorbs 9.2 by direct transitions. With only the radiative loss of a perfect absorber with that gap, a film's efficiency would be 15.9%."]}, "run_times": {"this_property": ["HSE06 single point with band energies (18 atoms, 24 k-points, bands at 6 k-points): 1.8 min on 16 vCPUs (AMD EPYC).", "r²SCAN single point with independent-particle optics, 2 runs (18 atoms, 81 k-points): 63 s (1 k-point for the optics, 78 empty bands) and 19 min (123 empty bands) on 4 vCPUs (AMD EPYC).", "Together these used 1.8 vCPU-hours."]}}